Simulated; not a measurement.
{"formula": "NaMoSbO5", "space_group": "P2_1/c", "property": "band gap under pressure", "method": {"name": "r²SCAN, from cells of slightly less and more volume with the shape and atoms relaxed, at 0 K", "program": "dft", "known_error": "In our tests of r²SCAN on nine mostly stiff crystals without moments, the gap's dE/d ln V was on average 1.0 eV from the measured one and its dE/dP 7 meV per GPa, though a soft crystal's error per GPa can be many times that."}, "notes": ["The slopes leave out spin–orbit coupling, which can change them.", "The remaining notes are on the crystal's structure and ground state.", "In a wide-gap oxide of Ti, V, Nb, Ta, Mo or W, the gap in r²SCAN is typically 0 to 15% below the measured edge of absorption, by our tests."], "structure": {"cell": {"a": 8.567, "b": 10.89, "c": 5.636, "beta": 102.42}, "sites": [["Na", "4e", 0.0854, 0.1401, 0.0307], ["Mo", "4e", 0.2002, 0.5926, 0.0597], ["Sb", "4e", 0.4513, 0.1609, 0.8275], ["O", "4e", 0.0634, 0.6846, 0.1646], ["O", "4e", 0.1243, 0.5455, 0.7625], ["O", "4e", 0.2452, 0.0425, 0.7512], ["O", "4e", 0.3374, 0.2368, 0.0587], ["O", "4e", 0.3852, 0.6726, 0.0748]], "relaxed_in": "r²SCAN", "starting_structure": "a measured one from the Crystallography Open Database"}, "values": {"gap_slope_with_pressure_meV_per_GPa": -37.0, "gap_slope_with_log_volume_eV": 1.51, "least_direct_gap_slope_with_log_volume_eV": 1.81, "hydrostatic_bulk_modulus_GPa": 40.7}, "ground_state": {"method": "r²SCAN", "program": "dft", "energy_above_hull_meV_per_atom": 0, "band_gap_eV": 3.59, "band_gap_with_spin_orbit_eV": 3.58, "magnetic_order": "none"}, "notes_on_the_results": {"notes": ["With 2% less and more volume (steps of 0.02 in ln V), and the shape and atoms relaxed, the pressure changes by +0.86 and −0.77 GPa, which is a bulk modulus of 40.7 GPa. Each 1% of volume changes a by 0.19%, b by 0.49% and c by 0.36%, and the angles too.", "The r²SCAN gap changes by −30 meV when squeezed and by +30 meV when stretched, so dE/d ln V is 1.51 eV and dE/dP is −37.0 meV per GPa.", "The least direct gap changes by −38 meV when squeezed and by +35 meV when stretched, so its dE/d ln V is 1.81 eV and its dE/dP is −44.6 meV per GPa."]}, "run_times": {"this_property": ["r²SCAN relaxation in a fixed cell, 9 runs (32 atoms, 84 k-points): from 18 s (1 step) to 66 s (7 steps) on 16 vCPUs (AMD EPYC), summing to 7.2 min.", "r²SCAN single point with band energies, 3 runs (32 atoms, 20 k-points): from 13 s to 17 s (both of those: bands at 32 k-points) on 16 vCPUs (AMD EPYC), summing to 46 s.", "Together these used 2.1 vCPU-hours."]}}